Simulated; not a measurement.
{"series": "Ti(CH3C(CH2)CH3)Br3*, on the clean faces of conductors", "what_changes": "the face", "about": "These values are gathered from the members' own records, and the series may have further members that aren't given here. A pair of members is compared in the methods that have both. The methods disagree on it if two put it in opposite orders, each by more than any stated margin, and it's otherwise too close to tell if one is within that margin. Signs are counted likewise. A percentage is null where the mean size is within the margin. Agreement between methods doesn't show that they're right.", "quantities": [{"quantity": "the energy of Ti(solid) + 3 HBr(g) + 4 CH4(g) → Ti(CH3C(CH2)CH3)Br3* + 5.5 H2(g), in eV", "methods_and_checks": ["Plane-wave PAW DFT. rev-vdW-DF2 made the structures and vibrations, from starts that learned potentials proposed, and r²SCAN+rVV10, optB88-vdW and RPBE are single points on those structures. optB88-vdW is close kin to rev-vdW-DF2, so their agreement shows little, and RPBE has no dispersion, so it binds large fragments too weakly. A star marks what is adsorbed. Each fragment is alone in its cell on a clean face, where a film that grows is crowded and rough. Energies are electronic, with no zero-point energy unless they say so. Against 9 binding energies of H, O and small molecules on Ru, Rh and Ir, derived from measurements, the mean absolute error was 0.33 eV (29% of the mean size) in rev-vdW-DF2, 0.49 (43%) in r²SCAN+rVV10, 0.33 (29%) in optB88-vdW and 0.29 (25%) in RPBE. In rev-vdW-DF2, all of them were too strong. RPBE's error is mostly that of NH₃ and two alkanes, which it binds too weakly or not at all. In rev-vdW-DF2, 7 differences between them of over 0.2 eV (0.61 on average) were 25% off, and 100% had the right sign. So rev-vdW-DF2 missed our pass mark (0.2 eV and 25%, with differences under 50% off and 85% right in sign). Trends between faces are barely tested. No measured case had a halogen, a precursor or a large ligand, or was on Mo or a compound. In all 26 whole reactions that were checked against tabulated enthalpies (of metal halides, carbonyls and RuO₄), all four methods put the way from the gaseous precursor to the film too far uphill, by a mean 1.6 to 1.9 eV a molecule (47% to 57% of the mean size). Their spread doesn't show this error, and how it's shared among the steps is unknown."], "members": [{"member": "Al₃Ti(110)", "note": "In DFT 2 of its 6 starts didn't stay whole, and the lowest of those became Ti(CH3C(CH2)CH3)Br2* + Br*, so this minimum may be a high and short-lived one, whose energy is no guide to how strongly the face binds it.", "rev-vdW-DF2": -2.76, "r²SCAN+rVV10": -2.73, "optB88-vdW": -3.04, "RPBE": -0.29}, {"member": "γ-TiAl(110)", "note": "In DFT 3 of its 6 starts didn't stay whole, and the lowest of those became TiBr3* + CH3C(CH2)CH3*, so this minimum may be a high and short-lived one, whose energy is no guide to how strongly the face binds it.", "rev-vdW-DF2": -2.71, "r²SCAN+rVV10": -2.7, "optB88-vdW": -3.01, "RPBE": -0.31}], "agreement": {"margin": 0.05, "all methods but RPBE": {"on_each_member's_sign": {"agree": 2, "disagree": 0}, "on_each_pair's_order": {"agree": 0, "disagree": 0, "too_close_to_tell": 1}}, "all methods": {"on_each_member's_sign": {"agree": 2, "disagree": 0}, "on_each_pair's_order": {"agree": 0, "disagree": 0, "too_close_to_tell": 1}}, "r²SCAN+rVV10 against rev-vdW-DF2": {"on_each_member's_sign": {"agree": 2, "disagree": 0}, "on_each_pair's_order": {"agree": 0, "disagree": 0, "too_close_to_tell": 1}, "mean_difference": 0.02, "mean_absolute_difference_as_percent_of_the_mean_size": 0.7, "mean_absolute_difference_in_changes_between_members_as_percent_of_their_mean_size": null}, "optB88-vdW against rev-vdW-DF2": {"on_each_member's_sign": {"agree": 2, "disagree": 0}, "on_each_pair's_order": {"agree": 0, "disagree": 0, "too_close_to_tell": 1}, "mean_difference": -0.29, "mean_absolute_difference_as_percent_of_the_mean_size": 10.6, "mean_absolute_difference_in_changes_between_members_as_percent_of_their_mean_size": null}, "RPBE against rev-vdW-DF2": {"on_each_member's_sign": {"agree": 2, "disagree": 0}, "on_each_pair's_order": {"agree": 0, "disagree": 0, "too_close_to_tell": 1}, "mean_difference": 2.43, "mean_absolute_difference_as_percent_of_the_mean_size": 89.0, "mean_absolute_difference_in_changes_between_members_as_percent_of_their_mean_size": null}}}]}